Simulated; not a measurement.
{"formula": "Pd2Ga", "space_group": "Pnma", "property": "relaxed structure and ground state", "method": {"name": "AM05", "program": "VASP 6.6.1", "in_general": "The crystal is relaxed with density functional theory in VASP, a plane-wave PAW code, using AM05, a GGA functional, with spin. DFT starts from a learned potential's guess (PET-MAD or PET-OMat) where that lies near the starting structure, and from the starting structure too where the guess goes far. A few collinear magnetic orders are tried wherever a moment survives, and the relaxation keeps the starting symmetry unless such an order lowers it. All this is at 0 K, for perfectly ordered crystals, without zero-point energy, spin–orbit coupling, a Hubbard U or long-range dispersion forces. VASP gives the energies, forces and stresses, and our own optimiser moves the atoms and the cell, with the stress corrected for the finite cutoff."}, "values": {"volume_Å3_per_atom": 14.26, "density_g_per_cm3": 10.97, "formation_energy_eV_per_atom": -0.679, "band_gap_eV": 0.0, "magnetic_order": "none"}, "structure": {"cell": {"a": 5.449, "b": 4.046, "c": 7.762}, "sites": [["Pd", "4c", 0.0421, 0.25, 0.211], ["Pd", "4c", 0.1652, 0.25, 0.5667], ["Ga", "4c", 0.2004, 0.25, 0.8936]], "relaxed_in": "AM05", "starting_structure": "a measured one from the Crystallography Open Database", "before_relaxation": {"space_group": "Pnma", "cell": {"a": 5.483, "b": 4.056, "c": 7.786}, "sites": [["Pd", "4c", 0.0429, 0.25, 0.2106], ["Pd", "4c", 0.1651, 0.25, 0.5666], ["Ga", "4c", 0.2016, 0.25, 0.8932]]}}, "measured": ["Measured at 295 K: a = 5.483 Å, b = 4.056 Å and c = 7.786 Å (Kovnir et al., Zeitschrift für Kristallographie - New Crystal Structures 223, 7, 2008; COD 8102983). The relaxed volume is 1.2% smaller. In the measured cell, the relaxed fractional coordinates put every atom within 0.01 Å of its measured place."], "notes_on_the_results": {"notes": ["Relaxed Pd₂Ga: space group Pnma, 12 atoms in the primitive cell, 14.26 Å³ per atom, 10.97 g/cm³", "Neighbours: Pd1 has 5 Ga (2 at 2.55, 1 at 2.61 and 2 at 2.84 Å) and 8 Pd at 2.79 to 2.98 Å. Pd2 has 5 Ga (3 at 2.54, 1 at 2.55 and 1 at 2.93 Å) and 8 Pd at 2.81 to 2.98 Å. Ga has 10 Pd at 2.54 to 2.93 Å. The shortest Ga–Ga distance is 3.40 Å.", "Formation energy: −0.679 eV per atom, from fcc Pd (space group Fm-3m) and α-Ga (space group Cmce).", "Magnetism: no moments. No lower state came from starting with parallel spins.", "Band gap (AM05): none, so it is a metal. The density of states at the Fermi level, averaged over about 0.1 eV, is 0.43 per eV per atom."]}, "run_times": {"this_calculation": ["VASP, AM05 single point, 4 runs (12 atoms): from 43 s (36 k-points, spin-polarised, light settings) to 2.1 min (140 k-points, spin-polarised, light settings) on 16 vCPUs, summing to 5.9 min.", "The learned potential PET-OMat, finite-difference Hessian to precondition DFT's relaxation, 2 runs (12 atoms): 7 to 8 s each on 4 vCPUs (Intel Xeon).", "VASP, AM05 relaxation, 2 runs (12 atoms, 3 steps): 3.3 min (120 k-points) and 6.5 min (280 k-points) on 16 vCPUs (AMD EPYC).", "VASP, AM05 single point with band energies (12 atoms, 280 k-points, bands at 150 k-points): 5.1 min on 16 vCPUs (AMD EPYC).", "Together these used 5.6 vCPU-hours."]}}